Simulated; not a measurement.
{"formula": "Ga2CrS4", "space_group": "P-1", "property": "orbital make-up of the electronic states", "method": {"name": "r²SCAN+rVV10, with Löwdin's projections of the states", "program": "our DFT code", "known_error": "In our tests on 61 crystals, our DFT code and VASP agreed within 0.05 eV on a centre and 1 point on a share nine times in ten, but another choice of orbitals often changes a share by 10 to 60% of itself, and typically moves a centre by 0.1 eV, or by 0.3 for an early metal's d and 0.7 for a metal's p."}, "notes": ["Our DFT code projects the states on free atoms' orbitals, made orthogonal by Löwdin's method, and our own script averages over energy, so counts and shares are approximate.", "A shell's centre is the mean energy of the middle 80% of its filled states, over all its element's atoms, and its marks are the means around their 10% and 90% points. Its count includes its share of the bonds, so a formally empty shell has one too.", "Energies are from the valence-band top, and states are counted down to −17 eV. A shell may have gaps between its marks, so its centre is a mean and needn't be a level. Weight in a distant band can pull a mark far out, and the centre too.", "The shares of the highest filled and the lowest empty state are means over any states that are degenerate with them. Those within 0.3 eV can differ, since a flatter band nearby can outweigh that state.", "The rest of the states lies in shells that aren't named, such as most elements' outer s, or in no orbital, as between the atoms. Most metals' empty p shells aren't projected on, so their neighbours' counts and shares take in part of that weight.", "The remaining notes are on the crystal's structure and ground state.", "The crystal's structure is within 0.1 Å of space group C2/m.", "r²SCAN+rVV10 can choose the wrong magnetic order, or give one to a crystal that really has none."], "caution": "The crystal's structure or ground state is in some doubt; see the notes after the results.", "values": {"filled_shells": {"Ga 4s": {"electrons_per_atom": 1.0, "centre_eV": -9.49, "lower_mark_eV": -15.6, "upper_mark_eV": -5.6}, "Ga 4p": {"electrons_per_atom": 1.6, "centre_eV": null, "lower_mark_eV": null, "upper_mark_eV": -4.2}, "Cr 3d": {"electrons_per_atom": 4.8, "centre_eV": -2.46, "lower_mark_eV": -5.5, "upper_mark_eV": -0.6}, "S 3p": {"electrons_per_atom": 4.6, "centre_eV": -4.81, "lower_mark_eV": -7.6, "upper_mark_eV": -3.0}}, "shares_within_0.3_eV_of_the_valence_band_top_percent": {"Cr 3d": 57, "S 3p": 24, "Ga 4s": 5, "Ga 4p": 5, "the rest": 10}, "shares_within_0.3_eV_of_the_conduction_band_bottom_percent": {"Ga 4s": 32, "S 3p": 22, "Cr 3d": 15, "Ga 4p": 11, "the rest": 19}, "shares_of_the_highest_filled_state_percent": {"Cr 3d": 50, "S 3p": 32, "Ga 4s": 6, "Ga 4p": 5, "the rest": 8}, "shares_of_the_lowest_empty_state_percent": {"Ga 4s": 36, "S 3p": 17, "Cr 3d": 14, "Ga 4p": 11, "the rest": 23}}, "structure": {"cell": {"a": 3.61, "b": 3.656, "c": 12.233, "alpha": 93.98, "beta": 90.06, "gamma": 119.01}, "sites": [["Ga", "2i", 0.3655, 0.73, 0.7122], ["Cr", "1a", 0, 0, 0], ["S", "2i", 0.3135, 0.6326, 0.3703], ["S", "2i", 0.3378, 0.6689, 0.8912]], "relaxed_in": "r²SCAN+rVV10", "starting_structure": "a calculated one from the Materials Project"}, "ground_state": {"method": "r²SCAN+rVV10", "program": "our DFT code", "energy_above_hull_meV_per_atom": 62, "magnetic_order": "antiferromagnetic", "kind_of_order_is_decided_in_this_method": false}, "notes_on_the_results": {"notes": ["Part of Ga 4p lies far down, among the s bands, which pull its lower mark down to −15.1 eV, and can pull its centre too, which comes out at −8.10 eV, so neither is given as a value.", "The remaining notes are on the crystal's structure and ground state.", "The crystal's relaxation began in space group P-3m1 with 7 atoms in the primitive cell, and didn't keep that symmetry.", "Learned potentials relaxed some other structures of this formula and put them higher, and DFT didn't calculate them, so one may still be lower.", "The magnetic order is undecided, since the states that were compared may fill their orbitals differently.", "Calculated moments can open a gap as narrow as this crystal's in one that is really a metal, as r²SCAN's do in TaSe₂, though a real gap may also be wider."]}, "run_times": {"this_property": ["Our DFT code, r²SCAN+rVV10 single point with density of states (14 atoms, 120 k-points, 675-point k-mesh for the density of states, spin-polarised): 49 s on 16 vCPUs (AMD EPYC)."]}}